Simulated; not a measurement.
{"formula": "Cs2Al2O(PO4)2", "space_group": "P-1", "property": "refractive index and optical absorption", "method": {"name": "r²SCAN by independent particles, moved to HSE06's gap, without excitons, local fields, phonons or spin–orbit coupling", "program": "dft", "known_error": "In our tests on 54 crystals with direct gaps over 1.2 eV, it missed the refractive index measured below the gap by 3% on average, while Abbe numbers were about a quarter too high, and absorption near the edge was often only half the measured."}, "notes": ["The onsets share the error of HSE06's gap. In our tests on 19 crystals other than halides to which it gave over 6 eV, HSE06 missed the measured gap, mostly an edge of absorption, by 0.65 eV on average, and was usually too narrow.", "The remaining notes are on the crystal's structure and ground state.", "The gap in r²SCAN is typically 20 to 30% too narrow, by our tests."], "structure": {"cell": {"a": 4.928, "b": 7.148, "c": 8.073, "alpha": 96.43, "beta": 106.9, "gamma": 108.73}, "sites": [["Cs", "2i", 0.2278, 0.7983, 0.6504], ["Al", "2i", 0.1525, 0.2362, 0.969], ["P", "2i", 0.384, 0.6488, 0.2256], ["O", "1a", 0, 0, 0], ["O", "2i", 0.0893, 0.696, 0.2002], ["O", "2i", 0.2804, 0.4143, 0.1724], ["O", "2i", 0.4001, 0.2643, 0.5876], ["O", "2i", 0.4805, 0.2605, 0.9125]], "relaxed_in": "r²SCAN", "starting_structure": "a calculated one from the Materials Project"}, "values": {"refractive_index_at_long_wavelengths": 1.55, "electronic_permittivity": 2.41, "refractive_index_at_589_nm": 1.56, "refractive_index_at_589_nm_by_polarisation": {"at 13° from a": 1.56, "at 31° from b": 1.56, "at 45° from c": 1.57}, "birefringence_at_long_wavelengths": 0.015, "birefringence_at_589_nm": 0.016, "abbe_number": 77, "onset_of_direct_absorption_at_1_per_μm_eV": 7.57, "onset_above_band_gap_eV": 0.76, "onset_of_direct_absorption_at_10_per_μm_eV": 8.65, "direct_absorption_at_589_nm_per_μm": 0, "efficiency_of_an_ideal_solar_cell_0.5_μm_thick_by_direct_absorption_percent": 0.0}, "ground_state": {"method": "r²SCAN", "program": "dft", "energy_above_hull_meV_per_atom": 0, "magnetic_order": "none"}, "notes_on_the_results": {"notes": ["Every transition is moved up by 1.05 eV, which makes the least direct gap 6.94 eV, as in HSE06. The band gap in HSE06 is 6.80 eV, and without phonons nothing is absorbed between the two.", "The transition across r²SCAN's least direct gap, at Γ, is forbidden or nearly so: its Kane energy 2|p|²/m is under 0.01 eV. The first transition at that point whose mean Kane energy is 1 eV or more lies 1.63 eV higher.", "Direct absorption that is under 1 per μm, but can still matter in a thick piece, begins at the least direct gap of 6.94 eV.", "Some polarisation reaches 1 per μm at 7.32 eV, and at 8.06 eV all of them do, a spread of 0.74 eV. The first polarisation lies at 20° from a and the last at 29° from b, 83° apart.", "Up to 14 eV, the mean ε₂, smoothed, has a peak of 2.1 at 12.0 eV."]}, "run_times": {"this_property": ["HSE06 single point with band energies (15 atoms, 24 k-points, bands at 4 k-points): 17 s on 16 vCPUs (AMD EPYC).", "r²SCAN single point with independent-particle optics, 2 runs (15 atoms, 72 k-points): 25 s (1 k-point for the optics, 35 empty bands) and 5.0 min (55 empty bands) on 4 vCPUs (AMD EPYC).", "Together these used 26 vCPU-minutes."]}}